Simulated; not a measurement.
{"material": "amorphous Sn₅₁Zn₄₉ oxide", "family": "amorphous oxide semiconductors", "design": {"base": "Zn", "second": "Sn", "second_percent": 51, "third": null, "third_percent": 0, "fourth": null, "fourth_percent": 0}, "nominal_atomic_percent": {"O": 60.16, "Sn": 20.32, "Zn": 19.52}, "method": "One cell of this glass, which learned potentials quenched from the melt and DFT then relaxed. One cell's values scatter about the glass's. Springs kept the hot anions from pairing. So fast a quench leaves more disorder than a real glass has, and the composition may really crystallise or unmix. VASP then calculated the cells in r²SCAN+rVV10 at one k-point, without spin. A cell counts as relaxed if no force is over 0.15 eV/Å. A learned potential proposes how the ions follow a strain or a field, and directions in which it slides are pinned. That can leave one cell's modulus a fifth too high. The moduli are Voigt's averages, an upper bound. Neighbours are counted within 1.32 times the cation's usual distance to its three nearest anions, and their means are over the cations. The mean bond length averages each kind of bond's median. The formation energy is from the elements' crystals and molecules, whose runs had their own cutoff and k-meshes, with no correction. The electrons' responses are plain r²SCAN's. ε∞ is from our DFT code, by perturbation theory on a 3×3×3 mesh, with the cells as VASP had relaxed them. The ions' part of κ is VASP's, with Born charges from a finite field at one k-point. The spectrum is VASP's, of independent electrons on a 3×3×3 mesh, with the empty bands raised by HSE06's shift. Tauc's line is fitted where α is 30,000 to 200,000 per cm, and no gap is given where it ends well below the cells' lowest transitions. The index is at 633 nm, from our DFT code's ε∞, with that spectrum's dispersion.", "check_against_measurements": {"summary": "Against measurements on dense films and bulk glasses of oxides and oxynitrides, this method's mean error, and its root-mean-square error in a change, were: density 1% low and 5% (45 cases); Young's modulus 18% low and 21% (29 cases); index 1% high and 3% (34 cases); dielectric constant κ 3% low and 37% (76 cases); Tauc gap 13% low and 23% (31 cases, and 1 with no value). Over amorphous materials of all sorts, they were 1% high and 2% for 50 bond lengths, and 1% high and 13% for 53 coordination numbers. No formation energy or thermal conductivity was compared. Those cases had ε∞ from VASP's finite field at one k-point, so the index and κ with our DFT code's ε∞ haven't been compared with measurements.", "properties": {"density": {"bar": "met", "least_change_taken_as_resolved": "12%"}, "Young's modulus": {"bar": "missed, with an error in a change of 21% (23% among films), against a bar of 11% and 64% for predicting no change", "least_change_taken_as_resolved": "26%"}, "refractive index": {"bar": "missed, with an error in a change of 4.1% among films, against a bar of 3.5% and 19% for predicting no change", "least_change_taken_as_resolved": "7%"}, "dielectric constant κ": {"bar": "missed, with an error in a change of 37% (45% among films), against a bar of 15% and 90% for predicting no change", "least_change_taken_as_resolved": "57%"}, "mean bond length": {"bar": "missed, with an error in a change of 2.7% among films, against a bar of 2% and 22% for predicting no change", "least_change_taken_as_resolved": "4%"}, "mean coordination number": {"bar": "missed, with an error in a change of 13% (15% among films), against a bar of 10% and 69% for predicting no change", "least_change_taken_as_resolved": "17%"}}}, "atoms_in_the_cell": {"O": 60, "Sn": 20, "Zn": 20}, "density_g_per_cm3": 6.203, "youngs_modulus_gpa": 125.605, "mean_coordination": 5.1, "mean_bond_length_angstrom": 2.035, "formation_energy_ev_per_atom": -1.7, "static_dielectric_constant": 14.056, "refractive_index": 2.109, "bulk_modulus_gpa": 118.896, "shear_modulus_gpa": 47.437, "electronic_dielectric_constant": 4.222, "hse06_gap_between_levels_at_gamma_ev": 2.308, "failures": [], "structure_from_the_learned_potential": {"cubic_cell_side_angstrom": 10.762, "positions_angstrom": {"O": [[1.429, 6.321, 8.257], [2.029, 0.813, 2.999], [4.507, 4.335, 0.359], [6.992, 2.769, 10.224], [3.928, 9.86, 1.7], [1.32, 10.524, 0.684], [4.019, 7.924, 4.004], [1.327, 4.865, 0.044], [1.809, 7.6, 0.469], [4.599, 1.545, 10.705], [7.486, 8.34, 0.607], [5.536, 10.758, 4.893], [4.634, 7.051, 9.079], [0.454, 1.112, 6.793], [9.497, 9.765, 1.779], [8.277, 0.397, 9.557], [0.463, 3.988, 7.037], [2.254, 2.319, 0.379], [2.661, 4.728, 5.23], [7.495, 7.636, 8.465], [9.252, 6.125, 6.816], [1.307, 8.615, 3.01], [5.294, 2.617, 5.574], [4.724, 7.455, 1.187], [2.389, 3.469, 2.932], [10.718, 3.003, 4.486], [6.655, 0.337, 1.145], [9.646, 7.129, 1.12], [2.859, 1.923, 5.414], [4.79, 1.986, 2.688], [7.924, 6.42, 3.096], [8.535, 10.671, 6.843], [0.025, 10.591, 4.421], [10.483, 4.564, 2.398], [0.616, 8.83, 6.64], [2.442, 9.136, 8.997], [5.76, 8.854, 6.967], [8.363, 4.348, 4.717], [10.034, 1.598, 1.558], [5.853, 1.348, 7.831], [4.285, 6.369, 6.516], [6.552, 4.772, 7.771], [3.396, 9.924, 6.527], [2.141, 6.051, 2.554], [0.051, 6.363, 4.544], [0.239, 0.131, 9.155], [2.974, 1.229, 8.047], [10.085, 8.15, 9.319], [7.178, 5.677, 10.462], [6.726, 7.038, 5.469], [9.545, 5.286, 9.472], [8.464, 2.898, 7.607], [6.574, 9.1, 3.021], [9.083, 8.504, 4.394], [4.973, 4.807, 3.58], [7.443, 3.43, 2.207], [10.435, 2.7, 9.407], [5.58, 9.782, 9.742], [2.633, 3.916, 8.469], [8.234, 1.273, 3.835]], "Sn": [[9.551, 1.151, 8.061], [5.728, 9.225, 0.975], [0.522, 1.488, 10.717], [5.635, 8.76, 4.875], [1.661, 10.317, 7.538], [7.852, 4.216, 9.223], [6.289, 0.918, 9.764], [0.523, 6.136, 1.316], [0.654, 4.546, 8.945], [4.412, 0.896, 6.425], [1.069, 4.698, 3.973], [8.571, 7.139, 10.102], [8.39, 8.234, 2.45], [9.15, 2.993, 3.142], [8.73, 6.491, 4.952], [3.028, 7.964, 2.187], [3.935, 3.203, 4.192], [0.484, 10.391, 2.518], [5.974, 6.727, 7.462], [3.366, 1.025, 1.549]], "Zn": [[3.535, 2.628, 9.519], [5.25, 6.041, 10.673], [0.484, 8.383, 4.795], [1.866, 2.621, 7.052], [2.844, 4.259, 1.233], [7.531, 9.41, 7.794], [1.088, 1.409, 4.744], [10.583, 7.348, 7.584], [9.513, 4.104, 6.292], [0.764, 9.066, 10.201], [8.556, 0.406, 0.845], [4.099, 6.117, 4.646], [8.962, 10.608, 4.972], [6.818, 4.884, 3.314], [6.408, 0.902, 3.297], [2.802, 5.388, 7.14], [2.699, 7.188, 9.456], [5.865, 3.181, 1.095], [6.64, 3.003, 6.806], [4.324, 9.108, 8.358]]}}, "structure_relaxed_by_dft": {"cubic_cell_side_angstrom": 10.751, "positions_angstrom": {"O": [[1.423, 6.315, 8.249], [2.036, 0.803, 3.008], [4.5, 4.312, 0.335], [6.985, 2.769, 10.212], [3.922, 9.852, 1.689], [1.321, 10.509, 0.687], [4.009, 7.93, 3.996], [1.322, 4.857, 0.05], [1.818, 7.589, 0.47], [4.598, 1.541, 10.696], [7.477, 8.326, 0.604], [5.53, 10.75, 4.883], [4.631, 7.047, 9.074], [0.456, 1.117, 6.786], [9.479, 9.758, 1.789], [8.275, 0.405, 9.554], [0.471, 3.987, 7.027], [2.249, 2.316, 0.378], [2.664, 4.718, 5.22], [7.492, 7.625, 8.457], [9.236, 6.107, 6.811], [1.286, 8.598, 2.99], [5.298, 2.612, 5.557], [4.72, 7.442, 1.189], [2.383, 3.454, 2.923], [10.703, 3.004, 4.484], [6.644, 0.34, 1.146], [9.637, 7.127, 1.125], [2.859, 1.92, 5.414], [4.783, 1.991, 2.689], [7.92, 6.41, 3.085], [8.526, 10.661, 6.838], [0.012, 10.579, 4.418], [10.462, 4.558, 2.386], [0.623, 8.816, 6.633], [2.433, 9.126, 8.994], [5.759, 8.852, 6.955], [8.34, 4.339, 4.71], [10.031, 1.601, 1.561], [5.846, 1.357, 7.826], [4.282, 6.361, 6.507], [6.553, 4.772, 7.764], [3.389, 9.91, 6.508], [2.147, 6.038, 2.553], [0.042, 6.355, 4.521], [0.238, 0.126, 9.144], [2.976, 1.225, 8.043], [10.073, 8.138, 9.314], [7.174, 5.662, 10.457], [6.722, 7.031, 5.458], [9.541, 5.278, 9.472], [8.451, 2.891, 7.597], [6.568, 9.083, 3.019], [9.065, 8.494, 4.4], [4.96, 4.802, 3.563], [7.449, 3.436, 2.182], [10.422, 2.702, 9.397], [5.577, 9.767, 9.735], [2.636, 3.918, 8.461], [8.226, 1.28, 3.831]], "Sn": [[9.542, 1.153, 8.049], [5.724, 9.215, 0.976], [0.523, 1.482, 10.7], [5.63, 8.753, 4.867], [1.661, 10.302, 7.53], [7.85, 4.209, 9.213], [6.282, 0.917, 9.755], [0.523, 6.131, 1.314], [0.656, 4.542, 8.937], [4.412, 0.895, 6.42], [1.068, 4.692, 3.962], [8.56, 7.126, 10.093], [8.38, 8.223, 2.446], [9.14, 2.994, 3.133], [8.716, 6.478, 4.949], [3.024, 7.962, 2.184], [3.929, 3.203, 4.191], [0.479, 10.387, 2.518], [5.971, 6.721, 7.455], [3.364, 1.027, 1.551]], "Zn": [[3.55, 2.653, 9.525], [5.248, 6.026, 10.671], [0.476, 8.387, 4.788], [1.866, 2.619, 7.055], [2.848, 4.267, 1.235], [7.521, 9.406, 7.797], [1.082, 1.405, 4.749], [10.563, 7.338, 7.572], [9.509, 4.071, 6.273], [0.756, 9.052, 10.197], [8.548, 0.409, 0.845], [4.092, 6.116, 4.635], [8.928, 10.578, 4.962], [6.803, 4.879, 3.304], [6.405, 0.912, 3.296], [2.792, 5.385, 7.122], [2.693, 7.174, 9.448], [5.853, 3.158, 1.103], [6.626, 3.021, 6.791], [4.319, 9.091, 8.36]]}}, "run_times": ["r²SCAN response to a field in our DFT code, 4 runs (98 to 100 atoms): 26 to 33 s each on one H100."]}